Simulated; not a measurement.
{"formula": "Ir4Sn3Ge", "space_group": "Pm", "property": "Mössbauer parameters", "of": {"nucleus": "119Sn"}, "method": {"name": "r²SCAN", "program": "dft", "known_error": "In our tests its isomer shifts missed 27 measured ones by 0.12 mm/s on average, and its splittings were typically a quarter off, and too large for tin(II)."}, "notes": ["The parameters are for atoms at rest. Velocities are for the γ ray of 23.87 keV. The splitting has the sign of eQVzz, for the excited level's tabulated quadrupole moment Q of −132 mb (Stone, IAEA, INDC(NDS)-0833, 2021). A site's number counts its element's sites in the structure's order.", "The isomer shift is against CaSnO₃ or SnO₂, from the density at the nucleus by a straight line that is fitted to the measured shifts of 27 sites. How well it ranks similar crystals hasn't been tested.", "Spin–orbit coupling is left out, which can move the gradients at and beside Ir and Sn. In our tests it moved some heavy elements' by next to nothing, and Bi's in Bi₂Se₃ by over half.", "Where the asymmetry is near 1, the signs and Vzz's axis say little."], "structure": {"cell": {"a": 5.661, "b": 3.915, "c": 6.668, "beta": 90.14}, "sites": [["Ir", "1a", 0, 0, 0], ["Ir", "1a", 0.4835, 0, 0.9683], ["Ir", "1b", 0.0057, 0.5, 0.4947], ["Ir", "1b", 0.4862, 0.5, 0.5374], ["Sn", "1a", 0.2718, 0, 0.3293], ["Sn", "1a", 0.7689, 0, 0.6568], ["Sn", "1b", 0.722, 0.5, 0.1675], ["Ge", "1b", 0.2185, 0.5, 0.8409]], "relaxed_in": "r²SCAN", "starting_structure": "a calculated one from the Open Quantum Materials Database"}, "values": {"sites": {"Sn1": {"isomer_shift_mm_per_s": 1.54, "quadrupole_splitting_mm_per_s": -0.61, "Vzz_1e21_V_per_m2": 6.62, "asymmetry": 0.82, "Vzz_axis": "at 63° to its shortest bond (to Ir)"}, "Sn2": {"isomer_shift_mm_per_s": 1.54, "quadrupole_splitting_mm_per_s": -0.58, "Vzz_1e21_V_per_m2": 6.83, "asymmetry": 0.38, "Vzz_axis": "at 85° to its shortest bond (to Ir)"}, "Sn3": {"isomer_shift_mm_per_s": 1.59, "quadrupole_splitting_mm_per_s": -0.63, "Vzz_1e21_V_per_m2": 7.13, "asymmetry": 0.59, "Vzz_axis": "at 76° to its shortest bond (to Ir)"}}, "mean_isomer_shift_mm_per_s": 1.56}, "ground_state": {"method": "r²SCAN", "program": "dft", "energy_above_hull_meV_per_atom": 45, "magnetic_order": "none"}, "notes_on_the_results": {"notes": ["By Löwdin's projections, Sn1's valence shell holds 1.39 s and 2.54 p electrons, of which the p orbital along the axis of Vzz holds 0.82 electrons, and the two across it 0.86 each on average; Sn2's valence shell holds 1.38 s and 2.58 p electrons, of which the p orbital along the axis of Vzz holds 0.82 electrons, and the two across it 0.88 each on average; Sn3's valence shell holds 1.42 s and 2.56 p electrons, of which the p orbital along the axis of Vzz holds 0.82 electrons, and the two across it 0.87 each on average. These counts move charge from anions to cations, so they compare only between sites with like neighbours, and to about 0.03 electron. In our tests an imbalance of under 0.2 electron followed the gradient poorly. In a few test crystals an s electron was worth about +3.6 mm/s of shift, and a p electron −0.4."]}, "run_times": {"this_property": ["r²SCAN single point with electric field gradients, 2 runs (8 atoms): 27 s (1,232 k-points) and 60 s (2,700 k-points) on 16 vCPUs (AMD EPYC).", "r²SCAN single point (8 atoms, 600 k-points): 19 s on 16 vCPUs (AMD EPYC).", "Together these used 28 vCPU-minutes."]}}